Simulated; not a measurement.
{"formula": "CaCo4In6", "space_group": "I-42m", "property": "Bader charges", "method": {"name": "r²SCAN, with Bader's analysis of the density", "program": "our DFT code", "known_error": "In our tests on over 100 crystals, our DFT code's and VASP's mean charges of an element differed by 0.01 e in the median, and by about 0.3 e at most, in perchlorates, where our DFT code's match a calculation with all the electrons."}, "notes": ["Sites are numbered by element in the order of the structure's list, and are given only where an element's atoms differ by 0.05 e or more.", "A range is over the atoms of one site, which the magnetic order or its distortion makes unlike.", "A Bader charge is not an oxidation state: in a salt it's usually smaller, and in an alloy it also counts how the atoms share the space.", "Our own script averages the atoms' charges, and gives any maximum of the density on a bond between two like atoms of a non-metal or metalloid to those atoms.", "Electrons between the atoms, as in an electride, count as an atom's unless the density has a maximum there.", "The remaining notes are on the crystal's structure and ground state.", "r²SCAN puts the magnetic metals Cr, Fe and Co too low in energy beside many of their compounds, so one that has been made can seem unstable, most of all where that element is among its competing phases.", "r²SCAN can give a metal moments that are too large, or that the real one lacks, and can choose the wrong order."], "caution": "The crystal's structure or ground state is in some doubt; see the notes after the results.", "values": {"mean_charges_e": {"Ca": 1.35, "Co": -0.39, "In": 0.03}, "charges_of_unlike_sites_e": {"Co": {"from": -0.42, "to": -0.36}, "In1": 0.07, "In2": 0.02}, "mean_basin_volumes_Å3": {"Ca": 14.7, "Co": 15.1, "In": 23.9}}, "structure": {"cell": {"a": 6.74, "c": 9.606}, "sites": [["Ca", "2a", 0, 0, 0], ["Co", "8i", 0.149, 0.149, 0.4357], ["In", "4c", 0, 0.5, 0], ["In", "8i", 0.1873, 0.1873, 0.7178]], "relaxed_in": "r²SCAN", "starting_structure": "a calculated one from the Alexandria database"}, "ground_state": {"method": "r²SCAN", "program": "our DFT code", "energy_above_hull_meV_per_atom": 81, "magnetic_order": "antiferromagnetic"}, "notes_on_the_results": {"notes": ["The remaining notes are on the crystal's structure and ground state.", "In its magnetic order, a distortion shifts atoms by up to 0.06 Å, which is averaged out in the structure that is given."]}, "run_times": {"this_property": ["Our DFT code, r²SCAN single point with Bader charges (22 atoms, 216 k-points, spin-polarised): 5.1 min on 16 vCPUs (Intel Xeon)."]}}